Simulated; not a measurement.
{"material": "A free film of monoclinic (P2₁/c) HfO2 with (001) faces, 2 layers of cations thick, at its crystal's own lattice, bare", "series": ["A free film of monoclinic (P2₁/c) HfO2 with (001) faces, at its crystal's own lattice, bare. What changes is the thickness.", "A free film of a compound in the phase monoclinic (P2₁/c) with (001) faces, 2 layers of cations thick, at its crystal's own lattice, bare. What changes is the compound.", "A free film of monoclinic (P2₁/c) HfO2 with (001) faces, 2 layers of cations thick, bare. What changes is the strain.", "A free film of monoclinic (P2₁/c) HfO2 with (001) faces, 2 layers of cations thick, at its crystal's own lattice, with both faces ended alike. What changes is the ending.", "A free film of HfO2 with faces that come from the fluorite cube's {100}, 2 layers of cations thick, at its crystal's own lattice, bare. What changes is the phase and its face."], "method": "Plane-wave PAW DFT in VASP 6.6.1, with static nuclei and a 600 eV cutoff, on a neutral periodic film of Hf4O8 with 14 Å of vacuum and a dipole correction. It was cut from the crystal's r²SCAN+rVV10 structure (indexed on a cell of 5.087, 5.183 and 5.249 Å at 90.0°, 99.3° and 90.0°), with a face of 5.087 × 5.183 Å at 90.0°. Energies are on a 2×2 k-mesh that is shifted off Γ. Levels are on a 2×2 one with Γ, which can miss a band's edge, and so are HSE06's energies, as differences from r²SCAN+rVV10's. One-shot HSE06 is HSE06's energy and levels on r²SCAN+rVV10's orbitals, without self-consistency. There is no vibrational energy, substrate or electrode. The learned potential PET-MAD, with an electrostatic term of ours, relaxed 162 arrangements of a face on 1 cut between the layers of cations, with the inside held, and then 18 whole films. It also relaxed 2 starts made from the forms that like films take at another thickness or strain, in a smaller cell or in a like compound. With steps from PET-MAD, r²SCAN+rVV10 relaxed 4 structures, and this is the lowest that keeps the phase. The others ended -1.62, -1.62 and -1.62 eV from it. One that only DFT keeps may have little or no barrier against leaving its phase. No larger cell was searched, and no other phase unless this film or a like one fell into it. Every atom was free, with no symmetry. The other functionals' values are single points on that structure and on its crystal's. By our own marks, a film keeps its phase if at most a twentieth of its middle layers' bonds break, as few are new, and as vectors they lie within 0.42 Å of the crystal's on average. A bond that moves by over 1.2 Å counts as broken.", "known_errors": ["r²SCAN+rVV10's bare surface energies, as means over Wulff shapes, against 17 measured on oxides, nearly all by calorimetry on powders: 28% off on average (our mark is 25%), and 7 are too large in size; the changes between them are 79% off (mark 50%), and 37 of 49 go the right way. This missed our marks. The measurements disagree too: monoclinic ZrO2 has 3.45 J/m² by its heat of solution (Radha et al., 2009), and 1.93 by that of adsorbing water (Drazin and Castro, 2015).", "r²SCAN+rVV10's shifts of the outer atoms, against 18 from diffraction on TiO2, Al2O3, MgO and ZnO: 64% off on average (our mark is 40%), and 12 are too large in size; 16 of 18 have the right sign. This missed our marks.", "The crystals' ionisation energies in HSE06, one-shot or self-consistent, against 9 from photoemission on oxides and GaN: 7% off on average (our mark is 10%), and 3 are too large in size; the changes between them are 71% off (mark 50%), and 24 of 27 go the right way. This missed our marks.", "A search with twice the effort, from another seed, found a lower form, by over 0.02 J/m², in 0 of 40 bare films that keep their phase. The largest gain was 0.00 J/m², or 0% of their mean surface energy.", "The records give the forms so found, but a film with no such start may have missed as much.", "In PBEsol, Quantum ESPRESSO's energies for each area differ from VASP's by 1.1% on average, in 82 of our bare films.", "On average over the 348 of our bare HfO2 films that had both, one-shot HSE06 differs from self-consistent HSE06 by 0.3% in the energy for each area, +0.05 eV (+0.6%) in the ionisation energy and +0.13 eV (+2.5%) in the gap.", "Another code, our DFT code, with its own PAW files, puts the polar, antipolar and tetragonal crystals' r²SCAN+rVV10 energies over the monoclinic's within 2.1 meV per cation of VASP's, and within 3.5%."], "doubts": ["Some of these results are doubtful; see the notes after them."], "thickness_at_the_crystal's_density_nm": 0.52, "r²SCAN+rVV10_phase": "Of the 14 bonds that its middle has as cut, it has broken 0, and it has made 0 new. As vectors they lie 0.28 Å from the crystal's. The coordination there is 4.9. So it keeps its phase. It is only metastable, as another film that was found lies 1.62 eV a cell (406 meV per cation) lower in r²SCAN+rVV10, at the same lattice. Of the 14 bonds that that one's middle has as cut, it has broken 2, and it has made 0 new. As vectors they lie 0.63 Å from the crystal's. The coordination there is 4.8. So it has left its phase, as it was cut.", "energies": {"about": "The film's energy over that of its crystal, for the area of its two faces, so it's their mean.", "surface_energy_J_per_m2": {"r²SCAN+rVV10": 2.244, "r²SCAN": 2.011, "PBEsol": 1.905, "LDA": 2.168, "one-shot HSE06": 1.861, "HSE06": 1.856, "spread_as_percent_of_the_main_value": 17}, "the_compound's_usual_phase": "monoclinic (P2₁/c)", "the_film's_energy_over_that_phase's_crystal_meV_per_cation": {"r²SCAN+rVV10": 1846.7, "r²SCAN": 1654.3, "PBEsol": 1567.1, "LDA": 1783.8, "one-shot HSE06": 1531.3, "HSE06": 1527.4}}, "r²SCAN+rVV10_stress": {"about": "The film's stress beyond its crystal's, as the mean of its two faces. It's positive where a face would shrink, and x is along the cell's first axis.", "surface_stress_N_per_m": {"xx": 2.33, "yy": 1.54, "xy": 1.5}}, "levels_eV": {"the_top's_vacuum_over_the_bottom's": {"r²SCAN+rVV10": 0.03, "r²SCAN": 0.03, "PBEsol": 0.05, "LDA": 0.05, "HSE06": 0.0}, "about_the_edges": "Against the vacuum beside each face. The film's own edges are its last filled and first empty levels, wherever in the film they lie. The crystal's edges are those of the bulk, placed by the mean potential at the middle layers' cations, so they leave out surface states and confinement.", "the_film's_own_edges": {"r²SCAN+rVV10": {"top": {"ionisation_energy": 7.23, "electron_affinity": 3.34}, "bottom": {"ionisation_energy": 7.21, "electron_affinity": 3.32}, "gap": 3.89}, "one-shot HSE06": {"top": {"ionisation_energy": 7.99, "electron_affinity": 2.99}, "bottom": {"ionisation_energy": 7.97, "electron_affinity": 2.97}, "gap": 5.0}, "HSE06": {"top": {"ionisation_energy": 7.94, "electron_affinity": 3.08}, "bottom": {"ionisation_energy": 7.94, "electron_affinity": 3.07}, "gap": 4.86}}, "the_crystal's_edges": {"r²SCAN+rVV10": {"top": {"ionisation_energy": 7.43, "electron_affinity": 2.88}, "bottom": {"ionisation_energy": 7.41, "electron_affinity": 2.86}, "gap": 4.55}, "one-shot HSE06": {"top": {"ionisation_energy": 8.17, "electron_affinity": 2.41}, "bottom": {"ionisation_energy": 8.15, "electron_affinity": 2.4}, "gap": 5.76}, "HSE06": {"top": {"ionisation_energy": 8.16, "electron_affinity": 2.5}, "bottom": {"ionisation_energy": 8.15, "electron_affinity": 2.49}, "gap": 5.66}}}, "r²SCAN+rVV10_structure": {"about": "Coordinations are Hoppe's effective ones, with their weighted bond lengths. An anion's charge is Bader's, with its hydrogens'. A face's anions are those down to 1.2 Å under its outer layer of cations.", "space_group_within_0.05_A": "P1", "its_cut_leaves_two_like_faces": true, "the_crystal": {"coordination": 6.8, "bond_A": 2.125, "bader_charge_e": 2.65, "anions": ["4 O on 3 cations at 2.08 Å, -1.30 e", "4 O on 4 cations at 2.19 Å, -1.35 e"]}, "layers_of_cations_from_the_top": {"coordination": [5.0, 4.8], "bond_A": [2.06, 2.044], "bader_charge_e": [2.59, 2.56]}, "spacings_between_them_A": [2.604], "their_changes_from_the_crystal's_percent": [0.5], "each_face's_anions_and_any_foreign_ones_inside": {"top": ["2 O on 2 cations at 2.03 Å, -1.28 e", "1 O on 3 cations at 2.03 Å, -1.28 e", "1 O on 4 cations at 2.19 Å, -1.32 e"], "bottom": ["2 O on 2 cations at 1.99 Å, -1.23 e", "1 O on 3 cations at 2.14 Å, -1.34 e", "1 O on 4 cations at 2.21 Å, -1.35 e"]}, "cell_A": [[5.087, 0.0, 0.0], [0.0, 5.183, 0.0], [0.0, 0.0, 18.8]], "fractional_positions": {"O": "0.7078 0.6882 0.6269; 0.2509 0.1886 0.6056; 0.1883 0.7004 0.5375; 0.8000 0.2393 0.5171; 0.6994 0.7495 0.4912; 0.3506 0.3231 0.4555; 0.0155 0.8906 0.3935; 0.8055 0.3587 0.3731", "Hf": "0.9456 0.9412 0.5798; 0.4832 0.4623 0.5617; 0.0188 0.5591 0.4396; 0.6519 0.0766 0.4249"}}, "notes_on_the_results": {"doubts": ["Any faces with which it leaves its phase are passed over, so its faces needn't be those that it has at other thicknesses.", "No barrier towards the lower film was calculated, so this one may only rest on a shoulder on the way there."]}, "run_times": ["a crystal's r²SCAN+rVV10 relaxation in VASP, with steps from PET-MAD, 3 runs (12 to 24 atoms): 415 to 482 s each on 16 vCPUs (AMD EPYC).", "a search of the faces with the learned potential PET-MAD, 2 runs (12 atoms): 56 to 119 s each on 16 vCPUs (AMD EPYC, Intel Xeon).", "a film's r²SCAN+rVV10 relaxation in VASP, with steps from PET-MAD, 4 runs (12 atoms): 179 to 652 s each on 8 vCPUs (AMD EPYC, Intel Xeon).", "relaxations with the learned potential PET-MAD (12 atoms): 39 s on 8 vCPUs (AMD EPYC).", "a film's single points in VASP, in r²SCAN+rVV10, r²SCAN, PBEsol and the LDA, with Bader's charges by critic2 (12 atoms): 221 s on 8 vCPUs (Intel Xeon).", "a film's one-shot HSE06 single point in VASP, after one in r²SCAN+rVV10 (12 atoms): 140 s on 16 vCPUs (AMD EPYC).", "a film's HSE06 single point in VASP, after one in r²SCAN+rVV10 (12 atoms): 356 s on 16 vCPUs (AMD EPYC).", "a crystal's single points in VASP, in r²SCAN+rVV10, r²SCAN, PBEsol and the LDA, with Bader's charges by critic2 (12 atoms): 188 s on 8 vCPUs (AMD EPYC).", "a crystal's one-shot HSE06 single point in VASP, after one in r²SCAN+rVV10, 2 runs (12 atoms): 135 to 137 s each on 8 vCPUs (AMD EPYC).", "a crystal's HSE06 single point in VASP, after one in r²SCAN+rVV10 (12 atoms): 495 s on 16 vCPUs (AMD EPYC).", "a crystal's single points in VASP, in r²SCAN+rVV10, r²SCAN, PBEsol and the LDA, with Bader's charges by critic2 (12 atoms): 176 s on 16 vCPUs (AMD EPYC).", "a crystal's HSE06 single point in VASP, after one in r²SCAN+rVV10 (12 atoms): 583 s on 32 vCPUs (AMD EPYC).", "a crystal's r²SCAN+rVV10 relaxation in VASP, with steps from PET-MAD, 6 runs (12 atoms): 264 to 519 s each on 8 vCPUs (AMD EPYC)."]}